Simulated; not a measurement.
{"formula": "TaMnRu2", "space_group": "P4/mmm", "property": "magnetic ground state among collinear orders", "method": {"name": "r²SCAN", "program": "dft", "known_error": "On metals of V to Ni other than oxides and halides in our tests, it told rightly whether a magnet has a net moment or is an antiferromagnet in 82 of 96, made strong magnets' net moments 14% too large on average, and gave moments to 13 of 22 that have no magnetic order. Its competing phases and elements may have used one too. Put on one zero, their energies agreed within 0.13 meV per atom in nine of ten, but about one magnetic run in fifty ended in another state."}, "notes": ["The moments are spins alone, and a site's is that within a sphere whose radius is about 0.4 of its atom's shortest bond.", "The values with spin–orbit coupling rest on a further run, with no atom moved and the spins started along c. All the others leave it out.", "The polarisation is averaged over about 0.1 eV.", "Moments that are too large can reverse the polarisation's sign, as they do in iron.", "In our tests r²SCAN made most magnetic metals' net moments too large, a few by over half. A weak moment can be several times too large, and even a large one may not be real."], "caution": "Some of these results are doubtful; see the notes after them.", "structure": {"cell": {"a": 4.308, "c": 3.163}, "sites": [["Ta", "1a", 0, 0, 0], ["Mn", "1c", 0.5, 0.5, 0], ["Ru", "2e", 0, 0.5, 0.5]], "relaxed_in": "r²SCAN", "starting_structure": "a calculated one from the Open Quantum Materials Database"}, "values": {"magnetic_order": "ferromagnetic", "kind_of_order_is_decided_in_this_method": true, "net_moment_μB_per_formula_unit": 4.0, "magnetisation_T": 0.79, "site_moments_μB": {"Ta": -0.05, "Mn": 3.71, "Ru": 0.18}, "spin_polarisation_at_fermi_level_percent": 61, "with_spin_orbit": {"sizes_of_spin_moments_μB": {"Mn": 3.7, "Ru": 0.18}, "net_spin_moment_μB_per_formula_unit": 4.0}, "without_it_on_the_same_k_points": {"sizes_of_spin_moments_μB": {"Mn": 3.71, "Ru": 0.18}, "net_spin_moment_μB_per_formula_unit": 4.0}, "list_of_orders": [{"order": "parallel spins", "energy_meV_per_magnetic_atom": 0}, {"order": "spins opposed in none of the Mn–Mn pairs at 3.16 Å and 1/4 at 4.31 Å", "energy_meV_per_magnetic_atom": 15.5}, {"order": "spins opposed in none of the Mn–Mn pairs at 3.16 Å and half at 4.31 Å", "energy_meV_per_magnetic_atom": 43}, {"order": "spins opposed in half of the Mn–Mn pairs at 3.16 Å and half at 4.31 Å", "energy_meV_per_magnetic_atom": 84}, {"order": "spins opposed in all of the Mn–Mn pairs at 3.16 Å and all at 4.31 Å", "energy_meV_per_magnetic_atom": 86}]}, "ground_state": {"method": "r²SCAN", "program": "dft", "energy_above_hull_meV_per_atom": 0}, "notes_on_the_results": {"notes": ["By their coarse meshes of k-points, the list's energies can be several meV off.", "This is the lowest state found from ten collinear starts. The list's distances and energies, per Mn, are from rougher runs with fewer k-points, on the structure relaxed from parallel spins. With the two compared states relaxed and with the full k-points, the best other state of short period (spins opposed in none of the pairs at 3.16 Å and half at 4.31 Å) lies 44 meV per Mn higher. An order that turns over less often, as with two layers up and two down, or unevenly, as with one spin in four, lies closer to parallel spins, at +17.1 meV per Mn with the full k-points, but isn't counted as the best other state. The list leaves out further states, from +84 up."]}}